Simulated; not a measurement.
{"formula": "Rb2PtSeS", "space_group": "Imm2", "property": "spin–orbit splittings at the band edges", "method": {"name": "r²SCAN with spin–orbit coupling", "program": "dft", "known_error": "In our tests on 11 semiconductors with no atom heavier than tellurium, r²SCAN's split-off energies were typically 5% under the measured ones (in Carrier and Wei, arXiv:cond-mat/0403409), while its gaps are usually too narrow, and its spin splittings have had only one test against measurement (Sakano et al., arXiv:1205.3005)."}, "notes": ["The bands, and so the gap, were made self-consistent with spin–orbit coupling, with no atom moved.", "Coordinates of k are in the reciprocal axes of the conventional cell.", "The remaining notes are on the crystal's structure and ground state.", "The gap in r²SCAN+rVV10 is typically 20 to 30% too narrow, by our tests."], "structure": {"cell": {"a": 3.703, "b": 9.926, "c": 7.409}, "sites": [["Rb", "4d", 0, 0.1936, 0], ["Pt", "2a", 0, 0, 0.4792], ["Se", "2b", 0, 0.5, 0.2019], ["S", "2b", 0, 0.5, 0.7761]], "relaxed_in": "r²SCAN+rVV10", "starting_structure": "a calculated one from the Open Quantum Materials Database"}, "values": {"r²SCAN_gap_without_the_coupling_eV": 1.39, "r²SCAN_gap_with_the_coupling_eV": 1.34, "valence_top_at": "near k = (0, 0.08, 0)", "conduction_bottom_at": "near k = (0.26, 0, 0.49)", "valence_spin_splitting_meV": 5, "valence_spin_splitting_coefficient_α_eV_Å": "under 0.05", "conduction_spin_splitting_meV": 90}, "ground_state": {"method": "r²SCAN+rVV10", "program": "dft", "energy_above_hull_meV_per_atom": 6, "magnetic_order": "none"}, "notes_on_the_results": {"notes": ["Without the coupling, neither edge is a threefold level that lies clear of the other bands, so no split-off energy is given.", "Spins at the valence edge: the band's two branches lie 5.0 meV apart. The edge lies 0.053 Å⁻¹ from Γ, where time reversal makes them meet, and under 1 meV higher than the band there. Near Γ they have no splitting that is linear in k, or one with a coefficient under 0.05 eV Å. The fit gives about 0.048, which is too small to be resolved here.", "Spins at the conduction edge: the band's two branches lie 90 meV apart, with their spins along [0 1 0]. The edge is a valley away from the k-points at which time reversal makes them meet, so it has no linear coefficient."]}, "run_times": {"this_property": ["r²SCAN single point, 2 runs (5 atoms): 5 s (72 k-points) and 9 s (288 k-points) on 4 vCPUs (AMD EPYC).", "r²SCAN single point with band energies, 3 runs (5 atoms, 72 k-points): from 7 s (bands at 27 k-points) to 10 s (bands at 102 k-points) on 4 vCPUs (AMD EPYC), summing to 25 s.", "r²SCAN+SOC single point with band energies (5 atoms, 72 k-points, with a search for the band edges over many further k-points): 22 s on 16 vCPUs (Intel Xeon).", "Together these used 8.5 vCPU-minutes."]}}